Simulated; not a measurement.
{"film": "amorphous Ga–Zn oxide (Ga:Zn = 2:1)", "defect": "an oxygen vacancy", "method": "Plane-wave PAW DFT in VASP 6.6.1, with the potentials In_d, Ga_d_GW, Zn, O and H, at 450 eV, in a periodic amorphous cell of about 72 metal atoms, made self-consistent at the one k-point (¼, ¼, ¼). Each run begins with a rough one in PBEsol, which in a charged cell gives a BRMIX warning, as it starts from neutral atoms. Every run is a single point at a structure that r²SCAN relaxed in our DFT code, in a cell that a learned potential had quenched. A defect's structure is a minimum from a search about one site. It needn't be the lowest there, nor its charge the stable one. The cell has one defect for about 100 O, and a uniform background cancels any charge. Its O are matched to the perfect film's by the least movement, which also names any vacant site, and a distance from the defect is from the nearest of that site and its H. r²SCAN and LAK are meta-GGAs, and HSE06 is a screened hybrid. A shift is a core electron's binding energy, as XPS sees it, less its element's mean in the perfect cell. An initial-state shift has no hole, and is that of the depth of r²SCAN's 1s level, for the metals too. A shift with the hole comes from the cost in total energy of taking an electron from one atom's O 1s, In 3d, Ga 2p or Zn 2p shell and out of the cell, while the valence electrons relax, without spin, and the atoms and the other core electrons are held. That cost less the 1s level's depth is set against its mean over eight O, or two atoms of that metal, drawn at random from the perfect cell, and the difference is added to the initial-state shift. A defect's cell is aligned with the perfect one on the levels of the half of the atoms that lie furthest from the defect. The atoms described are any hydroxyl's O, the nearest metal to any H on metal and, where electrons are trapped, the nearby metal or pair of metals whose spheres gain most s electrons in r²SCAN. Beside an H, those must also match the metals that hold the electrons in our DFT code. If that leaves no O or no metal, the most changed one is added, which is that within 4 Å whose 1s level the defect moves most, up or down. In, Ga and Zn count as bonded to O within 2.65, 2.35 and 2.5 Å, and to H within 2.45, 2.2 and 2.25, and H to O within 1.3.", "film's_making": "The film is modelled by 8 cubic, periodic and stoichiometric cells of 168 atoms, with no surface and no hydrogen of their own. A learned potential cooled each from a melt, at 10 K/ps from 1,900 to 700 K, at no pressure. r²SCAN relaxed the cells to zero pressure, though a cube keeps a shear stress of about 1 GPa, and aged them: it put a vacancy (neutral, and +2) or a proton at each O, or a hydride beside each metal atom, relaxed, undid that and relaxed again, and kept any form that was over 0.04 eV lower with no O–O or metal–metal bond. A wider search can still find lower ones. A sputtered or ALD film isn't made so, and its structure may differ.", "known_errors": "An initial-state shift can have the wrong sign beside a defect: in our first 450 or so defects, r²SCAN's hole added 0.4 to 1.0 eV at a hydroxyl, and took 0.3 to 1.0 eV from a metal with trapped electrons, 0.2 ± 0.1 from a hydride's metal and 0.1 ± 0.2 from an O beside a vacancy. Beside a charged defect that was alone, with no free carriers, the shifts would be roughly 0.2 eV higher for each positive charge and lower for each negative one, which can be 100% of them, and that isn't added. The few drawn atoms leave the zero of the shifts with a hole unsure by about 0.04 eV, or 8% of a shift of 0.5 eV. In five defects' cells, a cutoff of 600 eV or four k-points moved r²SCAN's shifts by at most 0.01 eV, or 2% of their mean size. Between gases, such shifts were within about 5% of those of PySCF with all electrons, though each metal had only two or three gases. No larger cell was tried, and no second code has repeated a film.", "lab_check": "Against hydroxyls' measured O 1s shifts in eight crystalline hydroxides and oxyhydroxides, r²SCAN's were 14% (0.16 eV) off on average, mostly too small, which passes our bar of 25%. LAK's and HSE06's were 12% off. In amorphous InGaZnO₄, ZnGa₂O₄ and ZnAl₂O₄, seven separations of O 1s from a metal's line, less the same in that metal's own oxide, were 92% (0.23 eV) off in r²SCAN, which misses that bar, though the sources themselves scatter by 0.1 to 0.3 eV. The shifts of metal–metal bonds in GaSe and InSe had the right sign and were 33% too small, but are too few for a test. No shift at a vacancy or a hydride was checked.", "series": "XPS shifts: oxygen vacancies in amorphous Ga–Zn oxide (Ga:Zn = 2:1)", "cell": {"name": "cell 8, site 138", "atoms_with_no_defect": "Ga48 Zn24 O96", "side_Å": 12.94, "film's_density_g/cm³": 5.08}, "charge": "+2", "metals_about_the_vacant_site_in_the_perfect_film": "Ga2Zn2", "atoms_within_4_Å_of_the_defect_or_described_below,_by_their_numbers_in_this_cell,_xyz_in_Å": "the vacant site: 0.00 0.00 0.00; Ga 2: 0.00 -0.70 -1.99; Zn 48: -2.09 0.74 0.05; O 148: -1.39 0.40 -1.72; O 103: 1.17 -1.72 -0.94; O 113: -1.72 -0.45 1.54; Ga 13: -0.31 -1.62 1.79; O 162: 1.23 -1.05 2.63; O 157: -0.54 -3.01 0.63; O 105: 3.10 0.22 -0.36; O 117: 0.36 1.73 2.59; O 85: 1.37 0.06 -3.03; Ga 17: 2.92 -1.33 -1.34; O 160: -0.72 -2.38 -2.46; Zn 68: 2.83 2.10 -0.04; Ga 12: 0.16 -3.40 -1.03; O 143: 1.36 3.28 0.31; O 122: -2.44 2.55 0.61; Zn 64: 1.96 0.80 3.02; O 73: -0.82 3.49 -1.69", "about_this_form": ["The perfect film here is a lower form of the cell, to which the search for this defect led, though the drawn atoms are the first form's.", "The film doesn't go back once this defect is undone, so its changes include a lasting rearrangement."], "atoms": [{"line": "O 1s of atom 117", "is": "the most changed O within 4 Å", "neighbours_(and_how_many_O_each_metal_has)": "Ga at 1.81 Å (4 O), Zn at 1.90 Å (4 O), Zn at 1.90 Å (4 O)", "from_the_defect_Å": 3.13, "in_the_perfect_film": "Ga at 1.86 Å (4 O), Zn at 2.00 Å (4 O), Zn at 2.01 Å (4 O), Zn at 2.15 Å (4 O)", "moved_from_there_Å": 0.22, "initial-state_shift_in_r²SCAN_eV": -0.5, "of_which_the_change_from_the_perfect_film_eV": -1.0, "shift_with_the_hole_eV": {"r²SCAN": -0.49, "LAK": -0.53, "HSE06": -0.53}}, {"line": "Ga 2p of atom 2", "is": "the most changed metal within 4 Å", "neighbours": "O at 1.80, 1.87, 1.88 and 1.88 Å; nearest metal Ga at 2.87 Å", "from_the_defect_Å": 2.11, "in_the_perfect_film": "O at 1.83, 1.94, 1.94, 1.96 and 2.00 Å; nearest metal Ga at 2.89 Å", "moved_from_there_Å": 0.19, "initial-state_shift_in_r²SCAN_eV": 0.47, "of_which_the_change_from_the_perfect_film_eV": 0.67, "shift_with_the_hole_eV": {"r²SCAN": 0.45, "LAK": 0.44, "HSE06": 0.5}}], "other_atoms_within_4_Å": {"columns": "the atom (and its neighbours), its distance from the defect in Å, its initial-state shift in r²SCAN, and the change in that from the perfect film, in eV", "rows": ["Zn 48 (4 O) 2.21 0.24 -0.34", "O 148 (GaZn2) 2.25 0.29 0.99", "O 103 (Ga3) 2.28 0.21 0.83", "O 113 (GaZn2, was Ga2Zn2) 2.35 -0.10 -0.16", "Ga 13 (4 O, was 5 O) 2.43 0.22 0.01", "O 162 (Ga2Zn) 3.09 0.48 0.06", "O 157 (Ga2Zn) 3.12 -0.31 0.20", "O 105 (Ga2Zn) 3.13 0.11 0.03", "O 85 (Ga3) 3.33 0.78 0.62", "Ga 17 (4 O) 3.48 0.13 0.35", "O 160 (Ga3) 3.49 0.39 0.79", "Zn 68 (4 O) 3.52 0.69 -0.14", "Ga 12 (5 O) 3.56 0.00 0.45", "O 143 (Ga2Zn) 3.56 0.63 -0.17", "O 122 (Ga2Zn) 3.59 0.18 -0.31", "Zn 64 (4 O) 3.69 0.20 -0.43", "O 73 (Ga3) 3.96 0.46 -0.20"]}, "initial-state_shifts_in_r²SCAN_of_the_cell's_95_O": {"mean_change_from_the_perfect_film_of_the_12_within_4_Å_eV": 0.14, "greatest_eV": {"here": 1.21, "at_the_same_sites_in_the_perfect_film": 0.92}, "number_over_+0.8_eV": {"here": 1, "at_the_same_sites_in_the_perfect_film": 2}}, "rough_addition_to_the_shifts_beside_the_defect_if_it_were_alone,_with_no_background_or_free_carriers,_as_a_point_charge_in_the_film's_calculated_static_permittivity_eV": 0.5, "mean_seconds_for_one_hole_on_16_vCPUs,_with_the_last_two_starting_from_r²SCAN's_orbitals": {"the start in PBEsol": 242, "r²SCAN": 288, "LAK": 244, "HSE06": 2325}, "run_times": ["r²SCAN ground state, with core levels and field gradients, in VASP, 2 runs (167 to 168 atoms): 457 to 559 s each on 16 vCPUs (AMD EPYC).", "single points with a core hole in r²SCAN, then LAK, then HSE06, in VASP, 2 runs (167 atoms): 3,081 to 3,120 s each on 16 vCPUs (Intel Xeon).", "LAK ground state, with core levels and field gradients, in VASP (167 atoms): 613 s on 16 vCPUs (AMD EPYC).", "HSE06 ground state, with core levels and field gradients, in VASP (167 atoms): 2,497 s on 16 vCPUs (AMD EPYC)."]}